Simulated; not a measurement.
{"formula": "RbPaNb2O8", "space_group": "P-3m1", "property": "spin–orbit splittings at the band edges", "method": {"name": "r²SCAN with spin–orbit coupling", "program": "dft", "known_error": "In our tests on 11 semiconductors with no atom heavier than tellurium, r²SCAN's split-off energies were typically 5% under the measured ones (in Carrier and Wei, arXiv:cond-mat/0403409), while its gaps are usually too narrow, and its spin splittings have had only one test against measurement (Sakano et al., arXiv:1205.3005)."}, "notes": ["The bands, and so the gap, were made self-consistent with spin–orbit coupling, with no atom moved.", "The crystal has an inversion, which with time reversal keeps every level twofold, so no band's spins are split.", "The remaining notes are on the crystal's structure and ground state.", "Few compounds of Pa have been made, so a missing competing phase is likelier than usual.", "Where empty 5f levels set the gap, that in r²SCAN can be far narrower than a hybrid functional's, and we haven't tested it against measurement.", "With spin–orbit coupling a gap in r²SCAN is usually too narrow, so it needn't be nearer the real one than the gap without."], "structure": {"cell": {"a": 6.075, "c": 7.694}, "sites": [["Rb", "1a", 0, 0, 0], ["Pa", "1b", 0, 0, 0.5], ["Nb", "2d", "1/3", "2/3", 0.2489], ["O", "2d", "1/3", "2/3", 0.0221], ["O", "6i", 0.1636, 0.8364, 0.3291]], "relaxed_in": "r²SCAN", "starting_structure": "a calculated one from the Alexandria database"}, "values": {"r²SCAN_gap_without_the_coupling_eV": 3.79, "r²SCAN_gap_with_the_coupling_eV": 3.65, "valence_top_at": "K", "conduction_bottom_at": "A", "valence_spin_splitting_meV": 0, "valence_spin_splitting_coefficient_α_eV_Å": 0, "conduction_spin_splitting_meV": 0, "conduction_spin_splitting_coefficient_α_eV_Å": 0}, "ground_state": {"method": "r²SCAN", "program": "dft", "energy_above_hull_meV_per_atom": 101, "magnetic_order": "none"}, "notes_on_the_results": {"notes": ["Without the coupling, the conduction edge at A has three levels within 188 meV. With it, the second pair of levels there lies 223 meV higher than the first, and the third 626 meV higher. The closest fit to one threefold level has a split-off energy of 492 meV, with the reverse of the coupling's sign in p orbitals. That doesn't count as a value, since they may be unrelated f levels of Pa.", "Without the coupling, the valence edge isn't a threefold level that lies clear of the other bands, so it gets no split-off energy."]}, "run_times": {"this_property": ["r²SCAN+SOC single point with band energies (12 atoms, 36 k-points, with a search for the band edges over many further k-points): 10 s on 16 vCPUs (Intel Xeon)."]}}